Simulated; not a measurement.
{"formula": "LuCo3B2", "space_group": "P6/mmm", "property": "relaxed structure and ground state", "method": {"name": "r²SCAN+D3", "program": "dft", "in_general": "The crystal is relaxed with density functional theory in a plane-wave PAW code, using r²SCAN+D3, with spin. That is r²SCAN, a meta-GGA functional, with the D3(BJ) correction for dispersion forces. DFT starts from a learned potential's guess (PET-MAD or PET-OMat) where that lies near the starting structure, and from the starting structure too where the guess goes far. A few collinear magnetic orders are tried wherever a moment survives, and the relaxation keeps the starting symmetry unless such an order lowers it. All this is at 0 K, for perfectly ordered crystals, without zero-point energy, spin–orbit coupling or a Hubbard U. D3 adds an attraction between pairs of atoms, whose strength goes by their elements and their numbers of neighbours. It is used with Becke–Johnson damping and without its three-body term. D4 has one, but its pair terms differ too, since they depend on charges and have other fitted numbers. In the binding between layers, chains or molecules, that difference outweighed the triples in about half of 38 crystals that we compared. For some elements the pairs' strength can change abruptly with the number of neighbours, which put steps of up to 75 meV per atom in the energies of their measured crystals as we scaled the cells. Such steps turned up with Cr, Mn, Fe, Co, Ni, Ge, Mo, Tc, Ru, Pd, In, Sn, W, Re, Tl and Pb, though seldom with some of them.", "caveats": ["In our tests, without D3, r²SCAN made most magnetic metals' net moments too large, a few by over half. A weak moment can be several times too large, and even a large one may not be real.", "r²SCAN puts the magnetic metals Cr, Fe and Co too low in energy beside many of their compounds, so one that has been made can seem unstable, most of all where that element is among its competing phases. In our tests, the formation energies of CoSb, Co₂P, Zr₂Co, HfCo₂, FeGe, FeSi and Cr₃Si lay about 0.1 to 0.2 eV per atom above measured ones, but those of Pt's alloys with Cr or Fe (CrPt₃, FePt, FePt₃ and Fe₃Pt) lay about as far below."]}, "notes": ["r²SCAN puts the magnetic metals Cr, Fe and Co too low in energy beside many of their compounds, so one that has been made can seem unstable, most of all where that element is among its competing phases. In our tests, the formation energies of CoSb, Co₂P, Zr₂Co, HfCo₂, FeGe, FeSi and Cr₃Si lay about 0.1 to 0.2 eV per atom above measured ones, but those of Pt's alloys with Cr or Fe (CrPt₃, FePt, FePt₃ and Fe₃Pt) lay about as far below.", "In our tests, without D3, r²SCAN made most magnetic metals' net moments too large, a few by over half. A weak moment can be several times too large, and even a large one may not be real.", "The dispersion term of r²SCAN+D3 can change abruptly with an atom's number of neighbours. As we scaled measured crystals' cells, this put steps of up to 15 meV per atom in the energies of some with Co. We didn't check this crystal or its elements' references for such a step. One could make its cell and energy wrong."], "values": {"volume_Å3_per_atom": 10.33, "density_g_per_cm3": 10.0, "formation_energy_eV_per_atom": -0.471, "band_gap_eV": 0.0, "magnetic_order": "antiferromagnetic", "net_spin_moment_μB_per_formula_unit": 0.0, "largest_atomic_spin_moment_μB": 0.56}, "structure": {"cell": {"a": 4.949, "c": 2.922}, "sites": [["Lu", "1a", 0, 0, 0], ["Co", "3g", 0.5, 0, 0.5], ["B", "2c", "1/3", "2/3", 0]], "relaxed_in": "r²SCAN+D3", "starting_structure": "a measured one from the Crystallography Open Database", "before_relaxation": {"space_group": "P6/mmm", "cell": {"a": 4.959, "c": 3.035}, "sites": [["Lu", "1a", 0, 0, 0], ["Co", "3g", 0.5, 0, 0.5], ["B", "2c", "1/3", "2/3", 0]]}}, "measured": ["Measured at an unlisted temperature: a = 4.959 Å and c = 3.035 Å (Dopovidi Akademii Nauk Ukrains'koi RSR, Seriya A: Fiziko-Tekhnichni ta Matematichni Nauki, page 939, 1969; COD 1510620). The relaxed volume is 4.1% smaller."], "notes_on_the_results": {"notes": ["Relaxed LuCo₃B₂: space group P6/mmm, 6 atoms in the primitive cell, 10.33 Å³ per atom, 10.00 g/cm³", "Neighbours: Lu has 6 B at 2.86 Å, 12 Co at 2.87 Å and 2 Lu at 2.92 Å. Co has 4 B at 2.04 Å, 4 Co at 2.47 Å and 4 Lu at 2.87 Å. B has 6 Co at 2.04 Å and 3 Lu at 2.86 Å [BCo₆Lu₃ tricapped trigonal prism].", "Formation energy: −0.471 eV per atom, from hcp Lu (space group P6_3/mmc, ferromagnetic in r²SCAN+D3, unlike the real metal; the moments lower it by about 25 meV per atom), ferromagnetic fcc Co (space group Fm-3m; r²SCAN+D3 puts this form 24 meV per atom lower than hcp Co) and α-rhombohedral B (space group R-3m).", "Magnetism: antiferromagnetic, with no net moment. Spins are opposed in 2/3 of the Co–Co pairs at 2.47 Å and in none at 2.92 Å. The spins form (110) layers 1.2 Å apart, two up and two down. The moments within atomic spheres, whose radii are about 0.4 of each atom's shortest bond and so grow with it, are Co ±0.56 and ±0.52 μB.", "This is the lowest state found from seven collinear starts. On the structure relaxed from parallel spins, rougher runs with fewer k-points give the states these energies in meV per Co, by the share of Co–Co pairs that are opposed: this order (2/3 at 2.47 Å and 1/3 at 4.29 Å), −13.5; 2/3 at 2.47 Å and 2/3 at 4.29 Å, −9.5; parallel (0.4 μB on Co), 0; no moments, +9.6. With each relaxed and with the full k-points, this state lies 13.8 meV per Co below parallel spins.", "Band gap (r²SCAN+D3): none, so it is a metal. The density of states at the Fermi level, averaged over about 0.1 eV, is 0.32 per eV per atom."]}, "run_times": {"this_calculation": ["r²SCAN+D3 single point, 11 runs: from 4 s (6 atoms, 588 k-points, light settings) to 30 s (12 atoms, 288 k-points, spin-polarised, light settings) on 4 vCPUs, summing to 2.7 min.", "r²SCAN+D3 single point, 2 runs (spin-polarised): 7 s (6 atoms, 1,700 k-points) and 58 s (12 atoms, 850 k-points) on 16 vCPUs.", "r²SCAN+D3 relaxation (6 atoms, 768 k-points, spin-polarised, 7 steps): 17 s on 4 vCPUs (AMD EPYC).", "r²SCAN+D3 relaxation, 2 runs (spin-polarised): 15 s (6 atoms, 1,700 k-points, 4 steps) and 26 s (12 atoms, 850 k-points, 5 steps) on 16 vCPUs.", "r²SCAN+D3 single point with band energies (12 atoms, 850 k-points, bands at 297 k-points, spin-polarised): 33 s on 16 vCPUs (AMD EPYC).", "s-dftd3, D3 dispersion energies at several volumes (6 atoms): 1 s on 4 vCPUs (Intel Xeon).", "Together these used 49 vCPU-minutes."]}}